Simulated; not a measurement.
{"formula": "LaPdSnGe", "space_group": "Cmcm", "property": "surface energy and work function", "of": {"face": "(0 0 1)", "termination": "LaPdSnGe, with LaPdSnGe at 2.29 Å beneath it as cut"}, "method": {"name": "r²SCAN on a slab", "program": "dft", "known_error": "In our r²SCAN tests, work functions were 0.2 eV too low on average and up to 0.7 (37 faces of 16 crystals), and five elements' mean surface energies within 21% of measurement; compounds' are untested."}, "notes": ["The surface stress is rough: in our test on one face of a metal, it went from 0.8 to 1.9 N/m with the mesh and the thickness.", "The slab is bare and stoichiometric. A learned potential (PET-OMat) chose its cut and starting positions, from which r²SCAN relaxed it, with its middle held. A reconstruction may have been missed, and no other thickness was tried.", "The values leave out spin–orbit coupling."], "structure": {"cell": {"a": 4.501, "b": 18.257, "c": 4.574}, "sites": [["La", "4c", 0, 0.12, 0.25], ["Pd", "4c", 0, 0.3118, 0.25], ["Sn", "4c", 0, 0.4554, 0.25], ["Ge", "4c", 0, 0.7485, 0.25]], "relaxed_in": "r²SCAN", "starting_structure": "a calculated one from the Open Quantum Materials Database", "slab": {"atoms": 24, "thickness_A": 13.7, "surface_cell": {"a": 4.5, "b": 9.4, "gamma": 103.8}}}, "values": {"surface_energy_J_per_m2": 0.9, "work_function_eV": 3.97, "tensile_surface_stress_averaged_over_directions_N_per_m": 2.2, "outer_atoms_move_out_from_slab_middle_A": {"La": -0.15, "Pd": -0.17, "Sn": 0.21, "Ge": 0.03}}, "ground_state": {"method": "r²SCAN", "program": "dft", "energy_above_hull_meV_per_atom": 17, "magnetic_order": "none"}, "notes_on_the_results": {"notes": ["The cut breaks 9.7 La–Pd (3.44 Å), 9.7 La–Sn (3.49 Å), 4.9 La–Ge (3.32 Å), 4.9 Pd–Ge (2.54 Å) and 2.4 Sn–Sn (2.81 Å) bonds per nm², for the two new faces together."]}, "run_times": {"this_property": ["The learned potential PET-OMat, first guess at the structure, which DFT may not use (8 atoms): 13 s on 4 vCPUs (AMD EPYC).", "The learned potential PET-OMat, screening and relaxations of candidate slabs, 3 runs (at most 112 atoms): from 31 s (1 face) to 3.2 min (14 faces) on 16 vCPUs, summing to 4.8 min.", "r²SCAN relaxation in a fixed cell, 3 runs (cell with vacuum): from 16 s (16 atoms, 64 k-points, 5 steps) to 1.7 min (32 atoms, 24 k-points, 6 steps) on 16 vCPUs, summing to 3.1 min.", "r²SCAN single point, 6 runs: from 12 s (8 atoms, 1,080 k-points) to 55 s (16 atoms, 144 k-points, cell with vacuum) on 16 vCPUs, summing to 3.6 min.", "Together these used 3.1 vCPU-hours.", "These runs were for 3 cuts of its faces together."]}}